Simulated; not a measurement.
{"formula": "Sr4Cu3Mn2O4S4", "space_group": "Ibam", "property": "surface energy and work function", "of": {"face": "(0 1 0)", "termination": "half a plane of Cu2O2, with Sr2MnS2 at 1.37 Å, CuO2 at 2.79 Å, Sr2MnS2 at 4.21 Å, Cu2O2 at 5.61 Å and Sr2MnS2 at 7.02 Å beneath it as cut"}, "method": {"name": "r²SCAN on a slab", "program": "dft", "known_error": "In our r²SCAN tests on four faces of Fe and Ni, work functions were 0.25 to 1.0 eV too low, and Fe's mean surface energy matched measurement; other magnets' are untested."}, "notes": ["The slab was started in the crystal's magnetic order, and no other was tried at the face.", "The surface stress is rough: in our test on one face of a metal, it went from 0.8 to 1.9 N/m with the mesh and the thickness.", "The moments are sizes, for each element's outermost atoms, however deep those lie. Each is within a sphere whose radius is about 0.4 of its atom's shortest bond, so a change in that bond at the face changes the value by that alone.", "The cut leaves half of one plane on each side, and a face that ends in a whole plane can have very different values.", "The slab is bare and stoichiometric. A learned potential (PET-OMat) chose its cut and starting positions, from which r²SCAN relaxed it. A reconstruction may have been missed, and no other thickness was tried.", "The remaining notes are on the crystal's structure and ground state.", "r²SCAN can give a metal moments that are too large, or that the real one lacks, and can choose the wrong order."], "caution": "Some of these results are doubtful; see the notes after them.", "structure": {"cell": {"a": 5.643, "b": 11.289, "c": 17.221}, "sites": [["Sr", "16k", 0.2435, 0.3763, 0.0999], ["Cu", "4a", 0, 0, 0.25], ["Cu", "8g", 0, 0.2553, 0.25], ["Mn", "8j", 0.2453, 0.1259, 0], ["O", "4c", 0, 0, 0], ["O", "4d", 0.5, 0, 0], ["O", "8j", 0.007, 0.7503, 0], ["S", "16k", 0.2419, 0.1271, 0.1718]], "relaxed_in": "r²SCAN", "starting_structure": "a calculated one from the Materials Project", "slab": {"atoms": 68, "thickness_A": 11.3, "surface_cell": {"a": 5.64, "b": 17.22, "gamma": 90.0}}}, "values": {"surface_energy_J_per_m2": 0.9, "work_function_eV": null, "tensile_surface_stress_averaged_over_directions_N_per_m": 0.3, "outer_atoms_move_out_from_slab_middle_A": {"Cu": -2.71, "O": -0.34}, "moment_within_spheres_of_topmost_atoms_μB": {"Mn": 3.47}, "their_moment_within_spheres_in_the_crystal_μB": {"Mn": 3.62}}, "ground_state": {"method": "r²SCAN", "program": "dft", "energy_above_hull_meV_per_atom": 21, "magnetic_order": "antiferromagnetic", "kind_of_order_is_decided_in_this_method": false}, "notes_on_the_results": {"notes": ["The crystal has next to no gap, but the slab has one of 0.38 eV, and its Fermi level is taken at the middle of that. So its levels are unreliable, and aren't given as values.", "Relaxing forms new Cu–S bonds of 2.46 Å in place of severed ones.", "It moves Cu atoms by up to 2.7 Å, so the values are of a face that has rearranged, and may no longer end as it was cut.", "The cut breaks 8.2 Cu–Cu (2.82 to 2.88 Å), 8.2 Cu–S (2.40 Å), 8.2 Sr–O (2.64 to 2.65 Å), 8.2 Sr–S (3.07 Å) and 4.1 Mn–O (1.98 to 2.00 Å) bonds per nm², for the two new faces together.", "The remaining notes are on the crystal's structure and ground state.", "The magnetic order is undecided, since the lowest states are too close to rank with confidence."]}, "run_times": {"this_property": ["The learned potential PET-OMat, first guess at the structure, which DFT may not use (68 atoms): 11 s on 4 vCPUs (AMD EPYC).", "The learned potential PET-OMat, screening and relaxations of candidate slabs, 5 runs: from 8 s (at most 96 atoms) to 10 min (at most 136 atoms, 5 faces) on 16 vCPUs, summing to 15 min.", "r²SCAN relaxation in a fixed cell, 2 runs (68 atoms, spin-polarised, cell with vacuum): 4.7 min (21 k-points, 6 steps) and 18 min (28 k-points, 8 steps) on 16 vCPUs (Intel Xeon).", "r²SCAN relaxation in a fixed cell, 2 runs (136 atoms, 14 k-points, spin-polarised, cell with vacuum): 8.1 min (8 steps) and 33 min (12 steps) on 32 vCPUs.", "r²SCAN single point, 5 runs (68 atoms, spin-polarised): from 3.8 min (40 k-points, cell with vacuum) to 8.0 min (50 k-points, cell with vacuum) on 16 vCPUs (AMD EPYC), summing to 29 min.", "r²SCAN single point, 2 runs (136 atoms, 30 k-points, spin-polarised, cell with vacuum): 20 to 26 min each on 32 vCPUs (Intel Xeon).", "r²SCAN single point with band energies (136 atoms, 30 k-points, bands at 14 k-points, spin-polarised, cell with vacuum): 29 min on 32 vCPUs (Intel Xeon).", "r²SCAN single point with band energies (68 atoms, 40 k-points, bands at 18 k-points, spin-polarised, cell with vacuum): 10 min on 16 vCPUs (Intel Xeon).", "Together these used 82 vCPU-hours.", "These runs were for 4 cuts of its faces together."]}}